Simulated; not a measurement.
{"formula": "Ca2CoH5", "space_group": "I4mm", "property": "orbital make-up of the electronic states", "method": {"name": "r²SCAN, with Löwdin's projections of the states", "program": "our DFT code", "known_error": "In our tests on 61 crystals, our DFT code and VASP agreed within 0.05 eV on a centre and 1 point on a share nine times in ten, but another choice of orbitals often changes a share by 10 to 60% of itself, and typically moves a centre by 0.1 eV, or by 0.3 for an early metal's d and 0.7 for a metal's p."}, "notes": ["Our DFT code projects the states on free atoms' orbitals, made orthogonal by Löwdin's method, and our own script averages over energy, so counts and shares are approximate.", "A shell's centre is the mean energy of the middle 80% of its filled states, over all its element's atoms, and its marks are the means around their 10% and 90% points. Its count includes its share of the bonds, so a formally empty shell has one too.", "Energies are from the valence-band top, and states are counted down to −12 eV. A shell may have gaps between its marks, so its centre is a mean and needn't be a level. Weight in a distant band can pull a mark far out, and the centre too.", "The shares of the highest filled and the lowest empty state are means over any states that are degenerate with them. Those within 0.3 eV can differ, since a flatter band nearby can outweigh that state.", "The rest of the states lies in shells that aren't named, such as most elements' outer s, or in no orbital, as between the atoms. Most metals' empty p shells aren't projected on, so their neighbours' counts and shares take in part of that weight.", "The empty d shell of Ca is projected on for the shares, and not for the counts.", "The d shell of Ca is wide enough to take in part of the neighbours' states, so its weight in the filled states can be too high.", "The remaining notes are on the crystal's structure and ground state.", "r²SCAN puts the magnetic metals Cr, Fe and Co too low in energy beside many of their compounds, so this crystal's energy above the hull may be too high."], "caution": "The crystal's structure or ground state is in some doubt; see the notes after the results.", "values": {"filled_shells": {"Co 3d": {"electrons_per_atom": 8.1, "centre_eV": -1.91, "lower_mark_eV": -4.7, "upper_mark_eV": -0.8}, "H 1s": {"electrons_per_atom": 1.4, "centre_eV": -4.84, "lower_mark_eV": -7.2, "upper_mark_eV": -3.5}}, "shares_within_0.3_eV_of_the_valence_band_top_percent": {"Co 3d": 53, "Ca 3d": 17, "H 1s": 13, "the rest": 18}, "shares_within_0.3_eV_of_the_conduction_band_bottom_percent": {"Co 3d": 44, "Ca 3d": 31, "H 1s": 13, "the rest": 12}, "shares_of_the_highest_filled_state_percent": {"Co 3d": 61, "H 1s": 17, "Ca 3d": 6, "the rest": 16}, "shares_of_the_lowest_empty_state_percent": {"Co 3d": 43, "Ca 3d": 22, "H 1s": 15, "the rest": 19}}, "structure": {"cell": {"a": 4.911, "c": 7.104}, "sites": [["Ca", "4b", 0, 0.5, 0], ["Co", "2a", 0, 0, 0.2386], ["H", "2a", 0, 0, 0.0112], ["H", "8c", 0.2226, 0.2226, 0.2562]], "relaxed_in": "r²SCAN", "starting_structure": "a calculated one, made by putting other elements into a structure from the Materials Project or the Crystallography Open Database and relaxing it with the learned potential PET-OMat"}, "ground_state": {"method": "r²SCAN", "program": "our DFT code", "energy_above_hull_meV_per_atom": 21, "magnetic_order": "none"}, "notes_on_the_results": {"notes": ["The remaining notes are on the crystal's structure and ground state.", "In r²SCAN, a gap as narrow as this crystal's is often half the real one, or less."]}, "run_times": {"this_property": ["Our DFT code, r²SCAN single point with density of states, 2 runs (8 atoms, 8×8×8 k-mesh, 16×16×16 k-mesh for the density of states): 10 to 18 s each on 16 vCPUs (Intel Xeon).", "Of these, the runs added for the analysis of the shells (methods run: r²SCAN) used 2.7 vCPU-minutes.", "Of these, the runs added for the analysis of the band edges (methods run: r²SCAN) used 4.8 vCPU-minutes.", "A calculation may also rest on runs that weren't added for it."]}}